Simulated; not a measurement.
{"formula": "Nb2VIn", "space_group": "P4/mmm", "property": "plasma frequency and Fermi velocity", "method": {"name": "r²SCAN", "program": "The DFT code and BoltzTraP2 26.3.1", "known_error": "In our tests on 28 metals, its plasma frequencies missed the measured ones by 13% in the median and were mostly too high, most of all in the magnets Fe and FeSn, at 1.7 and 2.6 times the measured."}, "notes": ["BoltzTraP2 interpolated the bands from 1695 irreducible k-points. The sums over the Fermi surface are at 300 K, without spin–orbit coupling. The plasma frequency is Drude's, unscreened. All electrons are taken to have one mean free path λ, which isn't calculated. Correlations that make electrons heavier are left out."], "structure": {"cell": {"a": 3.286, "c": 6.565}, "sites": [["Nb", "2g", 0, 0, 0.215], ["V", "1c", 0.5, 0.5, 0], ["In", "1d", 0.5, 0.5, 0.5]], "relaxed_in": "r²SCAN", "starting_structure": "a calculated one from the Alexandria database"}, "values": {"plasma_frequency_eV": 3.85, "rms_fermi_velocity_1e5_m_per_s": 4.45, "resistivity_times_mean_free_path_1e-16_ohm_m2": 15.4, "lowest_plasma_frequency_eV": 2.55, "highest_plasma_frequency_eV": 4.36, "resistivity_times_mean_free_path_along_best_axis_1e-16_ohm_m2": 12.3, "resistivity_times_mean_free_path_along_worst_axis_1e-16_ohm_m2": 31.2}, "ground_state": {"method": "r²SCAN", "program": "dft", "energy_above_hull_meV_per_atom": 88, "magnetic_order": "none"}, "notes_on_the_results": {"notes": ["The plasma frequency is 4.36 eV in the ab plane and 2.55 along c, with a root mean square of 3.85. On their own k-mesh, these sums have 0.51 states per eV and atom at the Fermi level.", "The resistivity times λ is 12.3 × 10⁻¹⁶ Ω m² in the ab plane and 31.2 along c, with a harmonic mean of 15.4."]}, "run_times": {"this_property": ["r²SCAN single point with band energies, 6 runs (4 atoms, 576 k-points): from 6 s (bands at 108 k-points) to 14 s (bands at 660 k-points) on 4 vCPUs, summing to 61 s.", "r²SCAN single point with band energies (4 atoms, 576 k-points, bands at 1,695 k-points): 6 s on 16 vCPUs (AMD EPYC).", "BoltzTraP2, band interpolation and Boltzmann transport, 4 runs (4 atoms, 5 bands): from 5 s (108 irreducible k-points) to 26 s (1,695 irreducible k-points) on 4 vCPUs (AMD EPYC), summing to 47 s.", "Together these used 8.8 vCPU-minutes."]}}